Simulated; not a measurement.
{"formula": "FeSbF4", "space_group": "C2/m", "property": "effective masses", "method": {"name": "r²SCAN+U without spin–orbit coupling or phonons, as the bare bands' conductivity masses, averaged over each edge's carriers at 300 K", "program": "The DFT code and BoltzTraP2 26.3.1", "known_error": "We have no test on magnets, whose masses depend strongly on the functional and the U."}, "notes": ["A carrier's mass is the harmonic mean over directions.", "The distance to the next band is the least at one k-point, among the states within 0.1 eV of the edge.", "The moments are held in their order, which a real crystal may have lost at 300 K. Another order, even of nearly the same energy, can halve or double a heavy mass.", "These masses can depend strongly on the U, and with the same U two codes differed by a quarter in one of our tests. Real carriers in such a crystal may hop as small polarons, which are left out.", "Coordinates of k are in the reciprocal axes of the conventional cell.", "The remaining notes are on the crystal's structure and ground state.", "In our tests on five chlorides and bromides, the gap in r²SCAN with a U was up to 1.5 eV too narrow. We have tested no fluoride, whose gap may be several eV too narrow.", "r²SCAN+U can choose the wrong magnetic order, or give one to a crystal that really has none."], "caution": "Some of these results are doubtful; see the notes after them.", "structure": {"cell": {"a": 14.043, "b": 4.568, "c": 7.25, "beta": 118.93}, "sites": [["Fe", "4i", 0.1068, 0, 0.2314], ["Sb", "4i", 0.2135, 0, 0.84], ["F", "4i", 0.0529, 0, 0.8972], ["F", "4i", 0.1141, 0, 0.5207], ["F", "4i", 0.2573, 0, 0.3095], ["F", "4i", 0.353, 0, 0.8096]], "relaxed_in": "r²SCAN+U (U = 2.5 eV on Fe)", "starting_structure": "a calculated one from the Alexandria database"}, "values": {"electron_mass_mₑ": 0.27, "electron_masses_by_direction_mₑ": {"along b": 0.091, "along c": 4.3, "normal to the bc plane": 33}, "electron_density_of_states_mass_mₑ": 2.2, "effective_density_of_conduction_states_at_300_K_per_cm3": 8.4e+19, "conduction_bottom_at": "zone-boundary point k = (0.5, 0.5, −0.5)", "distance_to_the_next_conduction_band_of_its_spin_eV": 2.22, "hole_mass_mₑ": 0.31, "hole_masses_by_direction_mₑ": {"along b": 0.1, "along c": 6.8, "normal to the bc plane": 28}, "hole_density_of_states_mass_mₑ": 2.6, "effective_density_of_valence_states_at_300_K_per_cm3": 1.1e+20, "valence_top_at": "zone-boundary point k = (0.5, 0.5, −0.5)", "distance_to_the_next_valence_band_of_its_spin_eV": 1.16}, "ground_state": {"method": "r²SCAN+U", "program": "dft", "energy_above_hull_meV_per_atom": 281, "magnetic_order": "antiferromagnetic"}, "notes_on_the_results": {"notes": ["The conduction band comes within 0.02 eV of its bottom at a point near k = (0, 0.5, 0.5) too.", "The valence band comes within 0.02 eV of its top at a point near k = (0, 0.5, 0.5) too.", "The real crystal may be a metal, without these band edges.", "A check of the slopes at some points suggests that the interpolation makes the electrons about 9% too heavy.", "A check of the slopes at some points suggests that the interpolation makes the holes about 9% too heavy.", "The remaining notes are on the crystal's structure and ground state.", "The crystal's relaxation moved far from the starting structure."]}, "run_times": {"this_property": ["r²SCAN+U single point with band energies, 6 runs (12 atoms, 200 k-points, spin-polarised): from 17 s (bands at 2 k-points) to 42 s (bands at 320 k-points) on 16 vCPUs (AMD EPYC), summing to 3.3 min.", "BoltzTraP2, band interpolation and Boltzmann transport (12 atoms, 4 bands, 514 irreducible k-points): 8 s on 4 vCPUs (AMD EPYC).", "Together these used 53 vCPU-minutes."]}}